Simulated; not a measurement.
{"formula": "PtAgAu3", "space_group": "C2/c", "property": "band gap", "method": {"name": "HSE06, without phonons or spin–orbit coupling", "program": "dft", "known_error": "In our tests HSE06 closed several narrow gaps, of up to 0.3 eV, and an optical one of 0.75 eV. A zero can also be false where the real crystal has a lower symmetry."}, "structure": {"cell": {"a": 4.932, "b": 14.536, "c": 4.933, "beta": 106.46}, "sites": [["Pt", "4e", 0, 0.1483, 0.25], ["Ag", "4e", 0, 0.3478, 0.25], ["Au", "4e", 0, 0.5526, 0.25], ["Au", "4e", 0, 0.7513, 0.25], ["Au", "4e", 0, 0.9502, 0.25]], "relaxed_in": "r²SCAN", "starting_structure": "a calculated one from the Alexandria database"}, "values": {"band_gap_eV": 0.0, "band_gap_with_spin_orbit_eV": null}, "ground_state": {"method": "r²SCAN", "program": "dft", "energy_above_hull_meV_per_atom": 26, "band_gap_eV": 0.0, "band_gap_with_spin_orbit_eV": 0.0, "magnetic_order": "none"}, "notes_on_the_results": {"notes": ["HSE06 with spin–orbit coupling wasn't run, since so plain a metal would have no gap with it either."]}, "run_times": {"this_property": ["HSE06 single point with band energies (10 atoms, 108 k-points, bands at 11 k-points): 54 s on 16 vCPUs (Intel Xeon)."]}}